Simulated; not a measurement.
{"fragment": "RuF", "formula": "RuF", "covered_by": "F*, 4 in the cell, or 4.1 a nm²", "face": "CsCl-type RuSi(110)", "about": "Part of a network of reactions for the thermal atomic layer deposition of RuSi on itself. The slab was cut from the crystal at rev-vdW-DF2's lattice (a = 2.931 Å), and is 6.3 Å thick, with its lowest 50% of atoms held and Ru and Si outermost. In rev-vdW-DF2 it had the lowest surface energy of 8 endings of 5 low-index faces that aren't polar, each in its smallest cell, at chemical potentials midway between those of the film's equilibria with its two neighbouring solids. In rev-vdW-DF2's tests of this slab with Cl, CO and an adatom, a finer k-mesh than the energies' moved an energy of adsorption by up to 0.03 eV (1.5%), a wider cell (where the site was the same) by 0.02 eV (1.1%), and more held layers by 0.04 eV (2.2%), where the percentages are of those energies' mean size. The film is taken to be this form of the crystal, though it may grow in another, or be amorphous.", "method": "Plane-wave PAW DFT in our DFT code. rev-vdW-DF2 made the structures and vibrations, from starts that learned potentials proposed, and r²SCAN+rVV10, optB88-vdW and RPBE are single points on those structures. optB88-vdW is close kin to rev-vdW-DF2, so their agreement shows little. RPBE has no dispersion, so it binds large fragments too weakly, to the slab and to each other. A star marks what is adsorbed. Energies are electronic, with no zero-point energy unless they say so. PET-MAD ran with D3 dispersion. The slab is Ru32Si32, with its lowest 32 atoms held, in a cell of 0.97 nm² by 22.5 Å, with a dipole correction. Its k-mesh is 2×2 shifted for structures and 3×3 for energies, which are extrapolated from a Gaussian smearing of 0.2 eV. Each energy had a search for lower electronic states. rev-vdW-DF2's also tested for a magnet, and the other methods have spin only where it found one. In a bond or a structure the slab's atoms are marked (s) and the layer's (l), and z is from the slab's highest atom under the layer alone. Atoms count as bonded within 1.22 times the sum of their covalent radii plus 0.1 Å, and hollows of different stacking aren't told apart. Wavenumbers are with the slab held still, so by the reduced mass the stretch of a bond to one of its atoms is too low, by up to about half where that atom is much the lighter. The layer is held still too, so the stretch of a heavy atom's bond to one of its light atoms can be several times too low. The layer's copies are spectators, and whatever the equation names is added to them. Every structure has that same count, which stay whole on the slab but are arranged anew, and its energy is taken against the layer alone, as its own search arranged it, which needn't be the lowest way. What is added can squeeze the spectators into the rest of a small cell, which can cost more than on a wide face at this coverage. Only a metal atom that is added, bare or in a complex, may bond to spectators, and not if one of its ligands is their like. Any other bond to one counts as another species, and so as another step. Whether such a layer would form, or last at a process's temperature, isn't tested here.", "the_layer_alone_in_rev-vdW-DF2": {"copies_by_their_bonds": {"F to 1 Si": 4}}, "known_errors": ["Against 9 binding energies of H, O and small molecules on Ru, Rh and Ir, derived from measurements, the mean absolute error was 0.33 eV (29% of the mean size) in rev-vdW-DF2, 0.49 (43%) in r²SCAN+rVV10, 0.33 (29%) in optB88-vdW and 0.29 (25%) in RPBE. In rev-vdW-DF2, all of them were too strong. RPBE's error is mostly that of NH₃ and two alkanes, which it binds too weakly or not at all. In rev-vdW-DF2, 7 differences between them of over 0.2 eV (0.61 on average) were 25% off, and 100% had the right sign. So rev-vdW-DF2 missed our pass mark (0.2 eV and 25%, with differences under 50% off and 85% right in sign). Trends between faces are barely tested. No measured case had a halogen, a precursor or a large ligand, or was on Mo or a compound.", "In all 26 whole reactions that were checked against tabulated enthalpies (of metal halides, carbonyls and RuO₄), all four methods put the way from the gaseous precursor to the film too far uphill, by a mean 1.6 to 1.9 eV a molecule (47% to 57% of the mean size). Their spread doesn't show this error, and how it's shared among the steps is unknown.", "That check is of clean faces. Among spectators only two values were checked, water's binding among O on Ru and CO's barrier to burning among O on Rh (with 0.44 of a layer, against the measured 0.5), and the mean absolute error was 0.18 eV (20% of the mean size) in rev-vdW-DF2, 0.33 (37%) in r²SCAN+rVV10, 0.18 (21%) in optB88-vdW and 0.27 (30%) in RPBE. These are too few for a pass.", "A lower arrangement may exist. A fragment that is no step's reactant has seldom had such a start.", "Of 161 random states and tops on covered faces, a search twice as long from another seed found one lower by over 0.1 eV for 29 (18%), by 1.12 eV at most, and only a higher one for 25. It found one for 1 of the 2 that had none.", "In 14 random cases with no spin in the narrower cells, VASP's r²SCAN+rVV10 gave the saddles' heights over their two ends within 0.008 eV of this program's on average (1.0% of their mean size), and 0.04 eV at worst."], "search": "The learned potential PET-MAD relaxed 128 starts, and then 64 changes to the lowest. Some were set aside, as it bonded to a spectator (18 starts); it broke up (3 starts). Another learned potential relaxed the lowest again. DFT relaxed 5 of the proposed structures.", "reaction": "Ru(solid) + HF(g) → RuF* + 0.5 H2(g)", "its_energy_eV": {"covered": {"rev-vdW-DF2": 0.79, "r²SCAN+rVV10": 0.56, "optB88-vdW": 0.58, "RPBE": 0.84, "range": "0.28 eV, 40% of their mean size (0.23 eV without RPBE)", "signs": "agree"}, "clean": {"rev-vdW-DF2": 0.88, "r²SCAN+rVV10": 0.77, "optB88-vdW": 0.74, "RPBE": 0.85}}, "rise_from_the_clean_face_eV": {"rev-vdW-DF2": -0.09, "r²SCAN+rVV10": -0.21, "optB88-vdW": -0.16, "RPBE": -0.01, "range": "0.20 eV, 170% of their mean size (0.12 eV without RPBE)", "signs": "too near zero to tell"}, "in_rev-vdW-DF2": {"bonded": "Ru to 2 Ru and 2 Si", "bonded_on_the_clean_face": "Ru to 2 Ru and 2 Si", "bonds_to_the_slab_Å": {"Ru1–Si(s)": [2.3, 2.3], "Ru1–Ru(s)": [2.39, 2.84]}, "own_bonds_Å": {"Ru1–F2": 1.86}, "bader_charge_e": -0.69, "bader_charges_e": {"Ru1": -0.15, "F2": -0.54}, "work_function_eV": {"the_layer_alone": 6.26, "with_it": 6.71}, "moment_of_the_cell_μB": 0.49, "wavenumbers_cm-1": "80 82 145 173 211 631", "to_the_nearest_spectators_Å": ["Ru1–F(l) 4.25", "Ru1–F(l) 4.25", "Ru1–F(l) 4.37"], "structure_Å": "Ru1 0.00 0.00 0.82; F2 0.04 -0.03 2.68; Si(s) -1.40 -1.22 -0.53; Si(s) 0.68 1.73 -0.53; Ru(s) -1.97 1.39 -0.68; Ru(s) 1.58 -1.12 -0.57; F(l) 4.06 -0.89 1.72; F(l) 2.20 -3.53 1.72; F(l) -2.71 -3.32 1.70"}, "run_times": ["a search for a fragment's layers with the learned potential PET-MAD (84 atoms): 1,757 s on 16 vCPUs (AMD EPYC).", "anneals by molecular dynamics, and relaxations with a learned potential, and not DFT (68 atoms): 99 s on one shared H100.", "relaxations with a learned potential, and not DFT, 2 runs (68 to 70 atoms): 1 to 2 s each on one shared H100.", "rev-vdW-DF2 relaxation of a slab in our DFT code, 10 runs (68 to 70 atoms): 38 to 391 s each on 16 vCPUs (AMD EPYC, Intel Xeon).", "rev-vdW-DF2 single point on a slab in our DFT code, with a search for lower electronic states, 3 runs (68 to 70 atoms): 14 to 478 s each on 16 vCPUs (AMD EPYC).", "a search for a fragment's poses with the learned potential PET-MAD (66 atoms): 126 s on 16 vCPUs (Intel Xeon).", "a search for a fragment's poses among spectators with the learned potential PET-MAD (70 atoms): 309 s on 16 vCPUs (AMD EPYC).", "r²SCAN+rVV10 single point on a slab in our DFT code, with a search for lower electronic states, 2 runs (68 to 70 atoms): 140 to 509 s each on 16 vCPUs (AMD EPYC, Intel Xeon).", "optB88-vdW single point on a slab in our DFT code, with a search for lower electronic states, 2 runs (68 to 70 atoms): 41 to 462 s each on 16 vCPUs (AMD EPYC, Intel Xeon).", "RPBE single point on a slab in our DFT code, with a search for lower electronic states, 2 runs (68 to 70 atoms): 38 to 283 s each on 16 vCPUs (AMD EPYC, Intel Xeon).", "rev-vdW-DF2 force constants of an adsorbate by finite differences in our DFT code (70 atoms): 328 s on 16 vCPUs (Intel Xeon)."]}